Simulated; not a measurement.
{"formula": "Cu2CdSiS4", "space_group": "Pmn2_1", "property": "phonon spectrum", "method": {"name": "harmonic phonons by finite displacements in r²SCAN", "program": "The DFT code for the forces and phonopy 4.13 for the interpolation, with our own scripts for the force constants and sums", "known_error": "In our tests of r²SCAN on insulators without moments, the highest optical frequency at Γ, without any longitudinal shift, was typically 1.3% from the measured one (91 crystals) and the entropy at 298 K 1.2% (62), with nine in ten within about 6 and 4%, but one soft polar mode was 30% too low."}, "notes": ["The force constants are from frozen waves at 8 distinct wavevectors, on a superlattice that is at least 12 Å across.", "The LO–TO splitting is from Born charges and ε∞ found by perturbation theory with r²SCAN.", "The optical frequencies at Γ are without the shift of the longitudinal modes.", "The sums over the modes are given whether or not the crystal survives to each temperature, and leave out anharmonicity and thermal expansion.", "An instability between the calculated wavevectors could be missed, as could a weak one to a uniform strain.", "The Debye temperature is that of a Debye spectrum with the same mean frequency, and can lie far from the usual one, which rests on the sound waves.", "The dispersion's lines are in the reciprocal axes of the conventional cell, and run from Γ up to the wave that doubles the primitive cell. A point with * is interpolated, which is least sure for the lowest branches, and can make a real mode imaginary. At ζ = 0 the longitudinal modes have their shift for that direction.", "Wavevectors q are in the reciprocal axes of the conventional cell.", "The remaining notes are on the crystal's structure and ground state.", "r²SCAN puts Cu's and Ag's filled d levels too high, so such a compound's gap is typically 0.6 to 1.1 eV too narrow, and can close."], "structure": {"cell": {"a": 7.611, "b": 6.44, "c": 6.239}, "sites": [["Cu", "4b", 0.2484, 0.1752, 0], ["Cd", "2a", 0, 0.3468, 0.4969], ["Si", "2a", 0, 0.6809, 0.9934], ["S", "2a", 0, 0.359, 0.9042], ["S", "2a", 0, 0.7086, 0.3361], ["S", "4b", 0.2238, 0.8405, 0.8653]], "relaxed_in": "r²SCAN", "starting_structure": "a calculated one from the Materials Project"}, "values": {"has_imaginary_modes": false, "highest_frequency_cm-1": 537, "optical_frequencies_at_gamma_cm-1": [52, 59, 61, 62, 71, 77, 80, 84, 85, 100, 102, 107, 114, 115, 128, 165, 176, 183, 188, 191, 211, 236, 246, 253, 254, 257, 272, 278, 284, 285, 287, 298, 299, 301, 303, 309, 312, 381, 385, 487, 488, 496, 497, 503, 518], "highest_longitudinal_frequency_at_gamma_cm-1": 537, "frequencies_at_zone_boundary_cm-1": {"q = (0, 1/2, 0)": [46, 48, 51, 59, 59, 61, 65, 70, 72, 78, 81, 97, 98, 105, 110, 112, 113, 123, 183, 188, 191, 192, 194, 201, 234, 245, 251, 257, 259, 259, 277, 279, 283, 289, 295, 297, 302, 304, 309, 311, 383, 384, 490, 492, 493, 500, 507, 537], "q = (1/2, 0, 0)": [48, 48, 51, 51, 66, 66, 77, 77, 84, 84, 94, 94, 99, 99, 107, 107, 119, 119, 176, 176, 186, 186, 198, 198, 247, 247, 254, 254, 259, 259, 279, 279, 290, 290, 298, 298, 304, 304, 312, 312, 381, 381, 492, 492, 495, 495, 518, 518], "q = (0, 0, 1/2)": [50, 50, 52, 52, 62, 62, 64, 64, 75, 75, 84, 84, 103, 103, 105, 105, 128, 128, 178, 178, 192, 192, 202, 202, 250, 250, 256, 256, 257, 257, 282, 282, 284, 284, 298, 298, 302, 302, 304, 304, 384, 384, 493, 493, 504, 504, 516, 516], "q = (1/2, 1/2, 0)": [54, 54, 61, 61, 66, 66, 72, 72, 78, 78, 92, 92, 106, 106, 111, 111, 119, 119, 182, 182, 195, 195, 199, 199, 243, 243, 246, 246, 266, 266, 278, 278, 286, 286, 296, 296, 305, 305, 307, 307, 381, 381, 489, 489, 498, 498, 520, 520], "q = (0, 1/2, 1/2)": [55, 55, 62, 62, 65, 65, 67, 67, 75, 75, 91, 91, 98, 98, 103, 103, 132, 132, 192, 192, 200, 200, 200, 200, 245, 245, 257, 257, 259, 259, 271, 271, 284, 284, 289, 289, 302, 302, 311, 311, 384, 384, 497, 497, 502, 502, 518, 518], "q = (1/2, 1/2, 1/2)": [58, 58, 64, 64, 72, 72, 74, 74, 78, 78, 96, 96, 98, 98, 104, 104, 134, 134, 192, 192, 196, 196, 204, 204, 244, 244, 255, 255, 264, 264, 284, 284, 285, 285, 287, 287, 299, 299, 303, 303, 381, 381, 500, 500, 506, 506, 508, 508], "q = (1/2, 0, 1/2)": [59, 59, 61, 61, 67, 67, 73, 73, 75, 75, 96, 96, 98, 98, 107, 107, 129, 129, 183, 183, 194, 194, 200, 200, 248, 248, 255, 255, 259, 259, 280, 280, 291, 291, 296, 296, 298, 298, 305, 305, 382, 382, 497, 497, 499, 499, 513, 513]}, "dispersion_cm-1": {"(ζ, 0, 0)": {"ζ = 0": [0, 0, 0, 52, 59, 62, 63, 71, 77, 81, 84, 85, 100, 102, 107, 113, 115, 128, 165, 183, 186, 188, 191, 211, 236, 246, 253, 253, 259, 273, 281, 284, 285, 287, 298, 299, 303, 304, 309, 312, 381, 385, 488, 496, 497, 503, 515, 518], "ζ = 1/4*": [27, 27, 55, 59, 62, 66, 67, 73, 75, 81, 83, 89, 101, 103, 108, 110, 116, 125, 168, 182, 185, 189, 190, 207, 242, 246, 252, 255, 255, 270, 280, 280, 287, 293, 296, 298, 304, 305, 311, 312, 380, 383, 489, 495, 496, 500, 516, 517], "ζ = 1/2": [48, 48, 51, 51, 66, 66, 77, 77, 84, 84, 94, 94, 99, 99, 107, 107, 119, 119, 176, 176, 186, 186, 198, 198, 247, 247, 254, 254, 259, 259, 279, 279, 290, 290, 298, 298, 304, 304, 312, 312, 381, 381, 492, 492, 495, 495, 518, 518]}, "(0, ζ, 0)": {"ζ = 0": [0, 0, 0, 52, 59, 61, 62, 71, 77, 80, 84, 85, 100, 102, 107, 113, 115, 128, 172, 176, 183, 188, 191, 211, 236, 246, 253, 254, 257, 272, 278, 284, 285, 288, 298, 301, 303, 305, 309, 312, 381, 385, 487, 488, 496, 497, 507, 537], "ζ = 1/4*": [30, 30, 51, 58, 58, 64, 65, 70, 76, 76, 83, 86, 98, 102, 109, 112, 114, 127, 176, 181, 188, 190, 193, 207, 236, 245, 249, 256, 256, 268, 278, 282, 286, 287, 297, 297, 303, 307, 309, 311, 382, 385, 488, 489, 496, 498, 506, 537], "ζ = 1/2": [46, 48, 51, 59, 59, 61, 65, 70, 72, 78, 81, 97, 98, 105, 110, 112, 113, 123, 183, 188, 191, 192, 194, 201, 234, 245, 251, 257, 259, 259, 277, 279, 283, 289, 295, 297, 302, 304, 309, 311, 383, 384, 490, 492, 493, 500, 507, 537]}, "(0, 0, ζ)": {"ζ = 0": [0, 0, 0, 52, 59, 61, 62, 71, 78, 80, 84, 85, 100, 103, 107, 114, 115, 128, 165, 176, 184, 191, 194, 211, 236, 248, 253, 253, 257, 272, 278, 285, 287, 287, 299, 301, 302, 303, 312, 313, 381, 385, 487, 494, 496, 503, 518, 518], "ζ = 1/4*": [31, 31, 53, 59, 61, 61, 66, 70, 76, 77, 80, 83, 100, 101, 106, 110, 113, 132, 170, 182, 182, 194, 197, 208, 241, 250, 253, 255, 257, 268, 278, 284, 285, 287, 298, 300, 302, 303, 308, 310, 381, 386, 489, 496, 498, 505, 517, 517], "ζ = 1/2": [50, 50, 52, 52, 62, 62, 64, 64, 75, 75, 84, 84, 103, 103, 105, 105, 128, 128, 178, 178, 192, 192, 202, 202, 250, 250, 256, 256, 257, 257, 282, 282, 284, 284, 298, 298, 302, 302, 304, 304, 384, 384, 493, 493, 504, 504, 516, 516]}}, "density_of_states": {"bin_width_cm-1": 40, "percent_of_modes": [1, 20, 14, 3, 10, 3, 15, 18, 0, 4, 0, 0, 12, 1]}, "mean_frequency_cm-1": 227, "mean_frequency_by_element_cm-1": {"Cu": 114, "Cd": 96, "Si": 381, "S": 277}, "debye_temperature_of_the_mean_frequency_K": 435, "widest_gap_cm-1": 101, "branch_groups": [{"branches": 18, "range_cm-1": [0, 134], "kinetic_energy_percent": {"Cu": 55, "Cd": 28, "S": 14}}, {"branches": 6, "range_cm-1": [165, 211], "kinetic_energy_percent": {"S": 51, "Si": 25, "Cu": 18}}, {"branches": 16, "range_cm-1": [234, 313], "kinetic_energy_percent": {"S": 89}}, {"branches": 2, "range_cm-1": [380, 386], "kinetic_energy_percent": {"S": 99}}, {"branches": 6, "range_cm-1": [487, 537], "kinetic_energy_percent": {"Si": 61, "S": 39}}], "zero_point_energy_meV_per_atom": 42.2, "vibrational_free_energy_meV_per_atom": {"50 K": 42, "100 K": 38, "200 K": 21, "298 K": -6, "600 K": -127, "1000 K": -347}, "vibrational_entropy_J_per_K_mol_atoms": {"50 K": 3.8, "100 K": 10.4, "200 K": 21.7, "298 K": 30.0, "600 K": 46.3, "1000 K": 58.7}, "isochoric_heat_capacity_J_per_K_mol_atoms": {"50 K": 6.6, "100 K": 12.8, "200 K": 19.5, "298 K": 22.0, "600 K": 24.1, "1000 K": 24.6}, "isochoric_specific_heat_at_298_K_J_per_g_K": 0.445, "mean_on_site_force_constant_N_per_m": {"Cu": 61, "Cd": 91, "Si": 282, "S": 167}, "rms_displacement_along_one_axis_at_298_K_Å": {"Cu": 0.124, "Cd": 0.12, "Si": 0.085, "S": 0.095}, "rms_displacement_along_one_axis_at_0_K_Å": {"Cu": 0.053, "Cd": 0.045, "Si": 0.047, "S": 0.05}, "rms_displacement_by_axis_at_298_K_Å": {"Cu": {"a": 0.125, "b": 0.129, "c": 0.118}, "Cd": {"a": 0.119, "b": 0.125, "c": 0.114}, "Si": {"a": 0.086, "b": 0.086, "c": 0.083}, "S": {"a": 0.096, "b": 0.097, "c": 0.092}}}, "ground_state": {"method": "r²SCAN", "program": "dft", "energy_above_hull_meV_per_atom": 0, "magnetic_order": "none"}, "notes_on_the_results": {"notes": ["The zone's boundary is listed only where a wave doubles the cell. The softest mode there has 47% of its kinetic energy on Cd, 30% on Cu and 21% on S, and moves the atoms mostly along a. Cd moves furthest."]}, "run_times": {"this_property": ["r²SCAN single point (16 atoms, 128 k-points): 27 s on 4 vCPUs (AMD EPYC).", "r²SCAN single point, 118 runs: from 12 s (16 atoms, 128 k-points) to 53 s (32 atoms, 64 k-points) on 16 vCPUs (AMD EPYC), summing to 61 min.", "r²SCAN DFPT permittivity and Born charges with their ground state (16 atoms, 72 k-points, further k-points of its own for the field's response): 91 s on 16 vCPUs (AMD EPYC).", "phonopy, phonon spectrum and thermal properties from given force constants (16 atoms): 3 s on 4 vCPUs (AMD EPYC).", "phonopy, phonon density of states from given force constants (16 atoms): 2 s on 4 vCPUs (AMD EPYC).", "phonopy, phonon dispersion from given force constants (16 atoms): 2 s on 4 vCPUs (AMD EPYC).", "Together these used 17 vCPU-hours."]}}